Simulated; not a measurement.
{"material": "amorphous SiO₂/largely crystalline HfO₂ with an oxide layer of 50% Ag and 50% Mg", "family": "dipole layers between amorphous silica and largely crystalline hafnia", "design": {"dopant": "Mg", "codopant": "Ag", "share": 50}, "added_cations_1e14_per_cm2": {"Ag": 3.63, "Mg": 3.63}, "method": "Learned potentials made this structure. NEP89 quenched the two films, and PET-MAD relaxed them, and then, with every mass set to 25 u, melted the middle of the stack at 5000 K, held it at 3200 K for 4.5 ps, cooled it to 1400 K in 9 ps and then to 100 K, and relaxed it. r²SCAN at 500 eV (PAW, Γ point, dipole correction) then relaxed it for up to 12 steps, towards 0.12 eV/Å. Atoms tagged 0 stayed where the potentials put them, and those tagged 2 moved as one body. The undoped stacks' and crystalline oxides' values were calculated beforehand in the DFT code, with the same PAW files. A threshold shift is the vacuum step of a blank, which is the same stack with a layer of HfO₂, less this stack's.", "check_against_measurements": "This method missed its check: for six elements, differences between mean shifts were 0.32 V off, where 0.25 was allowed and predicting no change gives 0.44. That supports a large change's direction, and not its size. The other quantities are unchecked. No measured shift was compared for Ag.", "limits": "There is no silicon channel, gate metal or fixed charge, and the layer was put at the interface by hand. The potentials have no explicit long-range electrostatics. PET-MAD's energies favour large dipoles more than r²SCAN's do, so it probably exaggerates differences between layers. The slab's free faces can set its gap. The melt's height is fixed by an assumed volume for each oxide, which the added thickness mostly repeats.", "note": "This is one small glass. Its step scatters from glass to glass by 0.6 to 1.2 V, depending on the layer, so only the mean of many is a prediction. A state's shares are as the DFT code divides it among the atoms, and another division would give other shares.", "zero_of_the_shifts": "The blank only adds HfO₂ to HfO₂, which should shift nothing, yet its vacuum step lies 0.26 ± 0.05 V from that of the stack with no layer, for an unknown cause. So the zero of these shifts is unsure by about that much, and those from the blank were mostly more negative than the measured ones.", "threshold_shift_of_all_cells_V": {"mean": -0.776, "standard_error": 0.081, "cells": 123, "mean_from_the_stack_with_no_layer": -0.506}, "r2SCAN": {"vacuum_step_hafnia_less_silica_eV": -0.504, "slab_gap_eV": 1.937, "highest_filled_state_shares": {"O": 0.5, "Si": 0.03, "Hf": 0.0, "Ag": 0.47, "Mg": 0.0}, "lowest_empty_state_shares": {"O": 0.42, "Si": 0.04, "Hf": 0.04, "Ag": 0.49, "Mg": 0.01}, "threshold_shift_V": -1.055, "largest_force_left_eV_per_angstrom": 0.143, "dopants": {"Ag": {"effective_coordination_number": 2.95, "oxygen_bond_angstrom": 2.309, "share_of_its_oxygens_on_Si": 0.77, "share_of_its_oxygens_on_Hf": 0.54}, "Mg": {"effective_coordination_number": 4.19, "oxygen_bond_angstrom": 2.015, "share_of_its_oxygens_on_Si": 0.6, "share_of_its_oxygens_on_Hf": 0.6}}, "Si_O_Si_bridges": 39, "oxygens_on_one_Si": 17, "O_O_bonds": 0}, "structure_from_the_learned_potentials": {"cell_angstrom": [10.5, 10.5, 28.0], "elements": "O O Si O O O O Si Si O O Si O O O Si O O Si Si Si O O Si O O O Si O O Si Si O O O O O Si Si O O O Si Si O O Si O O Si O O O O O O O O O Si O Si Si O O O O Si Si O O Si O Hf O Hf O Hf Hf O O Hf Hf O O O O Hf O O O O O O O Hf O Hf O Hf O Hf O O Hf O O Hf O O O Hf O Hf O O O O O Hf O O O Hf O O O O Hf Hf O Hf Hf Hf O O O Hf O O O O O Hf Ag Mg O Mg Ag Ag O O O Mg O O Mg Ag", "tags": "01110100010100111001001000001100110001001010111011101010000110101111011111221112112122221122211211111212211122222222111112111212122112122221122211111111111111", "positions_angstrom": [[2.293, 9.936, 7.046], [6.126, 1.985, 16.164], [5.968, 5.918, 12.099], [2.84, 5.102, 10.872], [10.026, 10.475, 7.252], [2.282, 3.918, 16.606], [7.614, 9.796, 5.943], [3.198, 8.731, 6.452], [0.568, 2.601, 8.52], [3.457, 2.684, 10.023], [9.346, 1.275, 5.155], [2.918, 1.207, 9.811], [1.461, 1.271, 8.527], [9.196, 4.045, 5.286], [0.166, 5.418, 16.8], [7.276, 6.215, 9.344], [5.9, 4.256, 12.369], [6.15, 9.936, 8.098], [1.002, 10.329, 7.946], [9.054, 3.682, 10.504], [3.392, 6.002, 7.328], [3.493, 7.612, 7.605], [10.274, 4.052, 11.577], [0.441, 7.893, 5.652], [5.853, 1.203, 6.137], [0.282, 7.858, 7.293], [1.754, 5.787, 7.395], [6.083, 5.442, 6.594], [8.082, 7.555, 9.266], [6.139, 0.243, 10.697], [0.398, 6.431, 8.104], [9.341, 2.633, 6.075], [8.244, 4.859, 9.754], [4.015, 0.327, 9.111], [2.081, 8.043, 5.38], [0.166, 2.857, 6.978], [4.703, 9.292, 5.97], [2.95, 4.211, 9.56], [6.062, 10.117, 6.482], [10.09, 9.16, 5.071], [2.179, 5.831, 13.618], [6.029, 2.026, 8.598], [0.396, 3.204, 12.944], [9.2, 10.286, 5.846], [0.93, 9.517, 9.358], [1.473, 3.774, 9.05], [1.269, 9.508, 10.952], [9.614, 5.577, 7.508], [10.37, 9.913, 11.756], [6.601, 3.068, 17.326], [9.76, 2.55, 9.496], [6.267, 6.156, 8.037], [8.121, 4.394, 13.639], [4.55, 5.86, 6.127], [2.202, 0.445, 11.038], [10.116, 6.56, 5.14], [7.469, 5.895, 5.821], [5.995, 3.833, 6.598], [8.076, 2.392, 7.055], [5.67, 0.518, 9.203], [4.549, 6.378, 12.652], [9.087, 5.544, 5.932], [10.252, 0.131, 13.299], [3.85, 4.76, 8.298], [1.953, 8.25, 11.621], [1.98, 3.128, 12.598], [6.151, 6.173, 10.547], [8.554, 6.026, 13.485], [6.465, 2.39, 7.08], [7.961, 2.874, 11.414], [0.464, 6.49, 9.664], [7.192, 3.282, 12.813], [3.667, 8.347, 14.711], [7.968, 0.406, 18.741], [4.584, 0.598, 20.92], [8.076, 1.86, 22.499], [9.75, 6.501, 12.572], [1.12, 4.176, 18.288], [3.787, 2.66, 16.189], [6.322, 3.011, 22.928], [8.946, 7.296, 18.068], [5.04, 7.942, 16.228], [9.822, 4.446, 21.396], [8.196, 0.19, 16.795], [4.584, 5.848, 20.914], [9.829, 0.569, 22.873], [1.073, 0.603, 20.915], [4.578, 7.107, 22.496], [2.735, 9.872, 19.339], [1.046, 10.092, 14.075], [9.832, 8.261, 22.926], [8.08, 8.576, 21.113], [4.581, 8.575, 21.107], [6.343, 9.884, 19.199], [7.841, 4.135, 17.04], [4.577, 1.86, 22.499], [4.122, 3.683, 14.497], [4.658, 5.536, 18.464], [3.213, 0.922, 15.344], [7.241, 0.464, 15.106], [6.066, 6.887, 17.718], [1.074, 1.86, 22.498], [0.623, 2.308, 18.315], [1.073, 3.327, 21.106], [1.076, 7.111, 22.492], [8.836, 10.306, 13.968], [0.082, 3.846, 14.346], [1.054, 0.461, 18.75], [6.333, 0.57, 22.87], [4.576, 3.322, 21.104], [2.826, 5.818, 22.858], [9.829, 9.698, 21.399], [8.072, 5.853, 20.915], [2.825, 4.441, 21.394], [8.074, 3.326, 21.108], [1.068, 5.851, 20.913], [6.242, 9.273, 14.972], [2.85, 4.692, 19.197], [6.372, 4.779, 19.328], [3.427, 4.527, 12.903], [3.757, 6.407, 16.792], [2.826, 8.258, 22.924], [3.599, 1.665, 18.019], [4.439, 0.126, 18.755], [9.764, 4.629, 19.229], [6.327, 5.818, 22.872], [1.042, 10.024, 17.06], [6.326, 8.26, 22.929], [2.29, 9.609, 15.609], [6.332, 9.693, 21.402], [8.084, 0.602, 20.917], [10.006, 7.246, 16.429], [8.109, 5.632, 18.747], [6.325, 4.445, 21.398], [7.0, 2.14, 18.594], [9.824, 3.012, 22.926], [2.826, 0.569, 22.866], [8.078, 7.108, 22.5], [2.825, 3.01, 22.924], [1.284, 7.698, 15.795], [9.795, 10.151, 19.257], [1.079, 8.578, 21.102], [9.823, 5.819, 22.868], [2.83, 9.694, 21.399], [3.04, 1.132, 13.191], [2.151, 5.781, 15.682], [5.156, 3.896, 17.344], [0.866, 6.051, 11.471], [6.192, 9.581, 12.639], [8.973, 8.099, 11.059], [8.81, 6.381, 15.062], [6.936, 1.95, 13.625], [4.162, 9.403, 17.133], [9.263, 4.361, 15.615], [7.128, 6.657, 12.973], [10.298, 1.69, 12.86], [3.038, 7.548, 13.091], [8.344, 0.337, 10.844]]}, "structure_after_r2SCAN": {"cell_angstrom": [10.5, 10.5, 28.0], "elements": "O O Si O O O O Si Si O O Si O O O Si O O Si Si Si O O Si O O O Si O O Si Si O O O O O Si Si O O O Si Si O O Si O O Si O O O O O O O O O Si O Si Si O O O O Si Si O O Si O Hf O Hf O Hf Hf O O Hf Hf O O O O Hf O O O O O O O Hf O Hf O Hf O Hf O O Hf O O Hf O O O Hf O Hf O O O O O Hf O O O Hf O O O O Hf Hf O Hf Hf Hf O O O Hf O O O O O Hf Ag Mg O Mg Ag Ag O O O Mg O O Mg Ag", "tags": "01110100010100111001001000001100110001001010111011101010000110101111011111221112112122221122211211111212211122222222111112111212122112122221122211111111111111", "positions_angstrom": [[2.293, 9.936, 7.046], [6.097, 2.538, 16.069], [5.903, 6.446, 11.984], [3.006, 5.169, 10.777], [10.026, 10.475, 7.252], [2.295, 4.46, 16.423], [7.614, 9.796, 5.943], [3.198, 8.731, 6.452], [0.568, 2.601, 8.52], [3.496, 2.67, 10.049], [9.346, 1.275, 5.155], [2.923, 1.223, 9.737], [1.461, 1.271, 8.527], [9.196, 4.045, 5.286], [0.243, 6.002, 16.537], [7.351, 6.447, 9.241], [5.907, 4.775, 12.195], [6.15, 9.936, 8.098], [1.002, 10.329, 7.946], [9.117, 3.957, 10.46], [3.392, 6.002, 7.328], [3.493, 7.612, 7.605], [10.323, 4.408, 11.526], [0.441, 7.893, 5.652], [5.853, 1.203, 6.137], [0.282, 7.858, 7.293], [1.754, 5.787, 7.395], [6.083, 5.442, 6.594], [8.222, 7.71, 8.912], [5.831, 0.284, 10.715], [0.398, 6.431, 8.104], [9.341, 2.633, 6.075], [8.253, 5.106, 9.729], [3.957, 0.375, 8.92], [2.081, 8.043, 5.38], [0.166, 2.857, 6.978], [4.703, 9.292, 5.97], [2.996, 4.188, 9.551], [6.062, 10.117, 6.482], [10.09, 9.16, 5.071], [2.09, 6.181, 13.512], [6.029, 2.026, 8.598], [0.41, 3.482, 12.84], [9.2, 10.286, 5.846], [0.916, 9.522, 9.336], [1.538, 3.737, 9.028], [1.211, 9.619, 10.924], [9.614, 5.577, 7.508], [10.326, 10.085, 11.67], [6.587, 3.715, 17.144], [9.766, 2.755, 9.495], [6.267, 6.156, 8.037], [8.081, 4.978, 13.526], [4.55, 5.86, 6.127], [2.242, 0.462, 10.978], [10.116, 6.56, 5.14], [7.469, 5.895, 5.821], [5.995, 3.833, 6.598], [8.076, 2.392, 7.055], [5.599, 0.529, 9.162], [4.428, 6.841, 12.432], [9.087, 5.544, 5.932], [10.3, 0.503, 13.077], [3.85, 4.76, 8.298], [1.809, 8.329, 11.594], [2.022, 3.473, 12.671], [6.316, 6.746, 10.488], [8.421, 6.622, 13.334], [6.465, 2.39, 7.08], [7.999, 3.25, 11.425], [0.492, 6.495, 9.648], [7.18, 3.844, 12.719], [3.865, 8.991, 14.403], [7.976, 1.122, 18.525], [4.557, 1.3, 20.659], [8.049, 2.562, 22.238], [9.52, 7.027, 12.295], [1.08, 4.763, 18.082], [3.801, 3.221, 16.002], [6.295, 3.713, 22.666], [9.013, 7.926, 17.737], [5.145, 8.53, 16.106], [9.795, 5.148, 21.135], [8.377, 1.062, 16.592], [4.556, 6.55, 20.653], [9.802, 1.271, 22.612], [1.045, 1.305, 20.654], [4.551, 7.809, 22.235], [2.7, 10.49, 19.096], [1.096, 10.543, 13.889], [9.804, 8.963, 22.665], [8.052, 9.278, 20.851], [4.554, 9.277, 20.846], [6.346, 10.571, 18.91], [7.791, 4.796, 16.792], [4.55, 2.562, 22.238], [4.275, 4.21, 14.351], [4.632, 6.141, 18.267], [3.256, 1.473, 15.125], [7.295, 1.088, 14.999], [6.135, 7.513, 17.574], [1.046, 2.563, 22.236], [0.554, 2.907, 18.062], [1.046, 4.029, 20.845], [1.048, 7.813, 22.231], [8.846, 10.86, 13.759], [-0.097, 3.93, 14.257], [1.033, 1.064, 18.483], [6.305, 1.272, 22.609], [4.548, 4.024, 20.843], [2.798, 6.52, 22.597], [9.802, 10.4, 21.138], [8.044, 6.555, 20.654], [2.797, 5.143, 21.132], [8.046, 4.028, 20.847], [1.04, 6.553, 20.651], [6.361, 9.887, 15.087], [2.82, 5.341, 18.953], [6.355, 5.424, 19.082], [3.418, 4.94, 12.786], [3.832, 6.986, 16.55], [2.799, 8.96, 22.663], [3.513, 2.239, 17.814], [4.408, 0.729, 18.524], [9.728, 5.311, 18.955], [6.299, 6.52, 22.611], [1.049, 10.523, 16.827], [6.299, 8.962, 22.668], [2.369, 10.16, 15.437], [6.304, 10.395, 21.14], [8.057, 1.305, 20.656], [10.132, 7.841, 16.16], [8.064, 6.339, 18.485], [6.297, 5.147, 21.137], [7.026, 2.854, 18.439], [9.796, 3.714, 22.665], [2.799, 1.271, 22.605], [8.05, 7.81, 22.239], [2.798, 3.712, 22.663], [1.454, 8.212, 15.478], [9.778, 10.793, 19.012], [1.051, 9.28, 20.841], [9.795, 6.521, 22.607], [2.802, 10.396, 21.138], [3.244, 1.505, 12.938], [2.197, 6.274, 15.556], [5.121, 4.493, 17.162], [0.714, 6.468, 11.514], [5.27, 9.973, 12.814], [8.827, 8.774, 10.582], [8.874, 6.983, 14.861], [6.869, 2.528, 13.55], [4.105, 9.935, 16.947], [9.259, 4.907, 15.41], [6.928, 7.208, 13.011], [10.433, 1.979, 12.443], [2.923, 7.914, 13.105], [7.706, 0.73, 11.713]]}, "run_times": ["melt and quench of 2 cells with the learned potential PET-MAD, 64 runs (158 atoms): 2,712 to 5,168 s each on 4 vCPUs (AMD EPYC, Intel Xeon).", "r²SCAN relaxation, 124 runs (158 atoms): 103 to 993 s each on 16 vCPUs (AMD EPYC, Intel Xeon).", "HSE06 single point, 3 runs (158 atoms): 887 to 1,082 s each on 16 vCPUs (Intel Xeon)."]}